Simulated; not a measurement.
{"series": "Ions by the loss of F from SnF₄₋ₙBrₙ, in the gas", "what_changes": "the number of F ligands that Br replaces, n", "about": "These values are gathered from the members' own records, and the series may have further members that aren't given here. A pair of members is compared in the methods that have both. The methods disagree on it if two put it in opposite orders, each by more than any stated margin, and it's otherwise too close to tell if one is within that margin. Signs are counted likewise. A percentage is null where the mean size is within the margin. Agreement between methods doesn't show that they're right.", "quantities": [{"quantity": "the threshold at 0 K of dissociative attachment, with the electron on what is lost, in eV", "methods_and_checks": ["A threshold is the least energy that an electron has to bring for the parts at rest, with no barrier or resonance calculated, and a negative one means that the step gives out energy. Single points in PySCF, in a triple-zeta basis with diffuse functions (quadruple zeta for CCSD(T)), on ωB97X-D3(BJ) structures, with a shared spin–orbit shift and, unless the value is vertical, zero-point energy. A member may never have been made. Each ion has the lowest form that any start reached. Other isomers weren't searched for, and may lie lower. Thresholds of attachment aren't checked against measurements."], "members": [{"member": "e⁻ + SnF4 → SnF3 + F⁻", "ωB97M-V": 1.17, "PBE0-D3(BJ)": 1.15, "r²SCAN-D4": 1.17, "B2GP-PLYP-D3(BJ)": 1.14, "CCSD(T)": 1.33}, {"member": "e⁻ + SnF3Br → SnF2Br + F⁻", "ωB97M-V": 1.2, "PBE0-D3(BJ)": 1.16, "r²SCAN-D4": 1.19, "B2GP-PLYP-D3(BJ)": 1.15, "CCSD(T)": 1.34}, {"member": "e⁻ + SnF2Br2 → SnFBr2 + F⁻", "ωB97M-V": 1.21, "PBE0-D3(BJ)": 1.16, "r²SCAN-D4": 1.2, "B2GP-PLYP-D3(BJ)": 1.14, "CCSD(T)": 1.32}, {"member": "e⁻ + SnFBr3 → SnBr3 + F⁻", "ωB97M-V": 1.2, "PBE0-D3(BJ)": 1.13, "r²SCAN-D4": 1.17, "B2GP-PLYP-D3(BJ)": 1.11, "CCSD(T)": 1.29}], "agreement": {"margin": 0.05, "all methods": {"on_each_member's_sign": {"agree": 4, "disagree": 0}, "on_each_pair's_order": {"agree": 0, "disagree": 0, "too_close_to_tell": 6}}, "PBE0-D3(BJ) against ωB97M-V": {"on_each_member's_sign": {"agree": 4, "disagree": 0}, "on_each_pair's_order": {"agree": 0, "disagree": 0, "too_close_to_tell": 6}, "mean_difference": -0.045, "mean_absolute_difference_as_percent_of_the_mean_size": 3.8, "mean_absolute_difference_in_changes_between_members_as_percent_of_their_mean_size": null}, "r²SCAN-D4 against ωB97M-V": {"on_each_member's_sign": {"agree": 4, "disagree": 0}, "on_each_pair's_order": {"agree": 0, "disagree": 0, "too_close_to_tell": 6}, "mean_difference": -0.0125, "mean_absolute_difference_as_percent_of_the_mean_size": 1.0, "mean_absolute_difference_in_changes_between_members_as_percent_of_their_mean_size": null}, "B2GP-PLYP-D3(BJ) against ωB97M-V": {"on_each_member's_sign": {"agree": 4, "disagree": 0}, "on_each_pair's_order": {"agree": 0, "disagree": 0, "too_close_to_tell": 6}, "mean_difference": -0.06, "mean_absolute_difference_as_percent_of_the_mean_size": 5.0, "mean_absolute_difference_in_changes_between_members_as_percent_of_their_mean_size": null}, "CCSD(T) against ωB97M-V": {"on_each_member's_sign": {"agree": 4, "disagree": 0}, "on_each_pair's_order": {"agree": 0, "disagree": 0, "too_close_to_tell": 6}, "mean_difference": 0.125, "mean_absolute_difference_as_percent_of_the_mean_size": 10.5, "mean_absolute_difference_in_changes_between_members_as_percent_of_their_mean_size": null}}}, {"quantity": "the threshold at 0 K of dissociative ionisation, in eV", "methods_and_checks": ["A threshold is the least energy that an electron has to bring for the parts at rest, with no barrier or resonance calculated, and a negative one means that the step gives out energy. Single points in PySCF, in a triple-zeta basis with diffuse functions (quadruple zeta for CCSD(T)), on ωB97X-D3(BJ) structures, with a shared spin–orbit shift and, unless the value is vertical, zero-point energy. A member may never have been made. Each ion has the lowest form that any start reached. Other isomers weren't searched for, and may lie lower. The check that follows covers only the members that are marked as within it. On 16 measured thresholds of dissociative ionisation (of halomethanes, three hydrides and three carbonyls), ωB97M-V is off by a mean of 0.25 eV (2.1%), which passes the limit of 3% that was set beforehand, as do its trends."], "members": [{"member": "e⁻ + SnF4 → SnF3⁺ + F + 2 e⁻", "ωB97M-V": 14.65, "PBE0-D3(BJ)": 14.53, "r²SCAN-D4": 14.67, "B2GP-PLYP-D3(BJ)": 14.66, "CCSD(T)": 14.77}, {"member": "e⁻ + SnF3Br → SnF2Br⁺ + F + 2 e⁻", "ωB97M-V": 13.84, "PBE0-D3(BJ)": 13.69, "r²SCAN-D4": 13.86, "B2GP-PLYP-D3(BJ)": 13.8, "CCSD(T)": 13.93}, {"member": "e⁻ + SnF2Br2 → SnFBr2⁺ + F + 2 e⁻", "ωB97M-V": 13.24, "PBE0-D3(BJ)": 13.08, "r²SCAN-D4": 13.26, "B2GP-PLYP-D3(BJ)": 13.17, "CCSD(T)": 13.32}, {"member": "e⁻ + SnFBr3 → SnBr3⁺ + F + 2 e⁻", "ωB97M-V": 12.79, "PBE0-D3(BJ)": 12.61, "r²SCAN-D4": 12.8, "B2GP-PLYP-D3(BJ)": 12.69, "CCSD(T)": 12.85}], "agreement": {"margin": 0.05, "all methods": {"on_each_member's_sign": {"agree": 4, "disagree": 0}, "on_each_pair's_order": {"agree": 6, "disagree": 0}}, "PBE0-D3(BJ) against ωB97M-V": {"on_each_member's_sign": {"agree": 4, "disagree": 0}, "on_each_pair's_order": {"agree": 6, "disagree": 0}, "mean_difference": -0.153, "mean_absolute_difference_as_percent_of_the_mean_size": 1.1, "mean_absolute_difference_in_changes_between_members_as_percent_of_their_mean_size": 3.1}, "r²SCAN-D4 against ωB97M-V": {"on_each_member's_sign": {"agree": 4, "disagree": 0}, "on_each_pair's_order": {"agree": 6, "disagree": 0}, "mean_difference": 0.0175, "mean_absolute_difference_as_percent_of_the_mean_size": 0.1, "mean_absolute_difference_in_changes_between_members_as_percent_of_their_mean_size": 0.5}, "B2GP-PLYP-D3(BJ) against ωB97M-V": {"on_each_member's_sign": {"agree": 4, "disagree": 0}, "on_each_pair's_order": {"agree": 6, "disagree": 0}, "mean_difference": -0.05, "mean_absolute_difference_as_percent_of_the_mean_size": 0.4, "mean_absolute_difference_in_changes_between_members_as_percent_of_their_mean_size": 5.8}, "CCSD(T) against ωB97M-V": {"on_each_member's_sign": {"agree": 4, "disagree": 0}, "on_each_pair's_order": {"agree": 6, "disagree": 0}, "mean_difference": 0.0875, "mean_absolute_difference_as_percent_of_the_mean_size": 0.6, "mean_absolute_difference_in_changes_between_members_as_percent_of_their_mean_size": 3.1}}}, {"quantity": "the threshold at 0 K of dissociative attachment, with the electron on what remains, in eV", "methods_and_checks": ["A threshold is the least energy that an electron has to bring for the parts at rest, with no barrier or resonance calculated, and a negative one means that the step gives out energy. Single points in PySCF, in a triple-zeta basis with diffuse functions (quadruple zeta for CCSD(T)), on ωB97X-D3(BJ) structures, with a shared spin–orbit shift and, unless the value is vertical, zero-point energy. A member may never have been made. Each ion has the lowest form that any start reached. Other isomers weren't searched for, and may lie lower. Thresholds of attachment aren't checked against measurements."], "members": [{"member": "e⁻ + SnF4 → SnF3⁻ + F", "ωB97M-V": 0.37, "PBE0-D3(BJ)": 0.34, "r²SCAN-D4": 0.49, "B2GP-PLYP-D3(BJ)": 0.31, "CCSD(T)": 0.5}, {"member": "e⁻ + SnF3Br → SnF2Br⁻ + F", "ωB97M-V": 0.45, "PBE0-D3(BJ)": 0.41, "r²SCAN-D4": 0.54, "B2GP-PLYP-D3(BJ)": 0.38, "CCSD(T)": 0.55}, {"member": "e⁻ + SnF2Br2 → SnFBr2⁻ + F", "ωB97M-V": 0.5, "PBE0-D3(BJ)": 0.44, "r²SCAN-D4": 0.56, "B2GP-PLYP-D3(BJ)": 0.42, "CCSD(T)": 0.58}, {"member": "e⁻ + SnFBr3 → SnBr3⁻ + F", "ωB97M-V": 0.52, "PBE0-D3(BJ)": 0.43, "r²SCAN-D4": 0.56, "B2GP-PLYP-D3(BJ)": 0.42, "CCSD(T)": 0.56}], "agreement": {"margin": 0.05, "all methods": {"on_each_member's_sign": {"agree": 4, "disagree": 0}, "on_each_pair's_order": {"agree": 2, "disagree": 0, "too_close_to_tell": 4}}, "PBE0-D3(BJ) against ωB97M-V": {"on_each_member's_sign": {"agree": 4, "disagree": 0}, "on_each_pair's_order": {"agree": 3, "disagree": 0, "too_close_to_tell": 3}, "mean_difference": -0.055, "mean_absolute_difference_as_percent_of_the_mean_size": 12.0, "mean_absolute_difference_in_changes_between_members_as_percent_of_their_mean_size": 40.0}, "r²SCAN-D4 against ωB97M-V": {"on_each_member's_sign": {"agree": 4, "disagree": 0}, "on_each_pair's_order": {"agree": 2, "disagree": 0, "too_close_to_tell": 4}, "mean_difference": 0.0775, "mean_absolute_difference_as_percent_of_the_mean_size": 16.8, "mean_absolute_difference_in_changes_between_members_as_percent_of_their_mean_size": 54.0}, "B2GP-PLYP-D3(BJ) against ωB97M-V": {"on_each_member's_sign": {"agree": 4, "disagree": 0}, "on_each_pair's_order": {"agree": 3, "disagree": 0, "too_close_to_tell": 3}, "mean_difference": -0.0775, "mean_absolute_difference_as_percent_of_the_mean_size": 16.8, "mean_absolute_difference_in_changes_between_members_as_percent_of_their_mean_size": 26.0}, "CCSD(T) against ωB97M-V": {"on_each_member's_sign": {"agree": 4, "disagree": 0}, "on_each_pair's_order": {"agree": 2, "disagree": 0, "too_close_to_tell": 4}, "mean_difference": 0.0875, "mean_absolute_difference_as_percent_of_the_mean_size": 19.0, "mean_absolute_difference_in_changes_between_members_as_percent_of_their_mean_size": 58.0}}}]}